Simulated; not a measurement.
{"formula": "ZnIn2Te3S", "space_group": "P1", "property": "spin–orbit splittings at the band edges", "method": {"name": "r²SCAN with spin–orbit coupling", "program": "dft", "known_error": "In our tests on 11 semiconductors with no atom heavier than tellurium, r²SCAN's split-off energies were typically 5% under the measured ones (in Carrier and Wei, arXiv:cond-mat/0403409), while its gaps are usually too narrow, and its spin splittings have had only one test against measurement (Sakano et al., arXiv:1205.3005)."}, "notes": ["The bands, and so the gap, were made self-consistent with spin–orbit coupling, with no atom moved.", "Coordinates of k are in the reciprocal axes of the conventional cell.", "The remaining notes are on the crystal's structure and ground state.", "The gap in r²SCAN+rVV10 is typically 20 to 30% too narrow, by our tests.", "With spin–orbit coupling a gap in r²SCAN+rVV10 is usually too narrow, so it needn't be nearer the real one than the gap without."], "caution": "Some of these results are doubtful; see the notes after them.", "values": {"r²SCAN_gap_without_the_coupling_eV": 1.35, "r²SCAN_gap_with_the_coupling_eV": 1.16, "valence_top_at": "near k = (0, 0.02, 0)", "conduction_bottom_at": "near k = (0, 0, 0.01)", "valence_spin_splitting_meV": 20, "valence_spin_splitting_coefficient_α_eV_Å": 0.66, "conduction_spin_splitting_meV": 10, "conduction_spin_splitting_coefficient_α_eV_Å": 0.56}, "structure": {"cell": {"a": 5.999, "b": 6.02, "c": 7.331, "alpha": 65.91, "beta": 65.92, "gamma": 89.04}, "sites": [["Zn", "1a", 0, 0, 0], ["In", "1a", 0.5282, 0.4681, 0.0057], ["In", "1a", 0.7731, 0.2366, 0.5255], ["Te", "1a", 0.1465, 0.055, 0.2764], ["Te", "1a", 0.3651, 0.8526, 0.7408], ["Te", "1a", 0.611, 0.6349, 0.2794], ["S", "1a", 0.9005, 0.3481, 0.7685]], "relaxed_in": "r²SCAN+rVV10", "starting_structure": "a calculated one from the Open Quantum Materials Database"}, "ground_state": {"method": "r²SCAN+rVV10", "program": "dft", "energy_above_hull_meV_per_atom": 42, "magnetic_order": "none"}, "notes_on_the_results": {"notes": ["Without the coupling, the valence edge at Γ has three levels within 415 meV. With it, the second pair of levels there lies 200 meV lower than the first, and the third 839 meV lower. The closest fit to one threefold level has a split-off energy of 647 meV. That doesn't count as a value, since levels so far apart may be unrelated, and fit by chance.", "Without the coupling, the conduction edge isn't a threefold level that lies clear of the other bands, so it gets no split-off energy.", "Spins at the valence edge: the band's two branches lie 20 meV apart. The edge lies 0.024 Å⁻¹ from Γ, where time reversal makes them meet, and 4.9 meV higher than the band there. Near Γ they part by 2αk, with a linear coefficient α of 0.66 eV Å roughly along [2 −3 −2], 0.15 roughly along [2 0 1], and next to nothing at right angles to both. The edge's offset is partly in a direction with less splitting, and parts the levels only as 0.015 Å⁻¹ would at the largest α. The spins keep mostly to one axis, roughly along [2 3 −2]. Their component along it makes up 100% of their squared length, with each direction of k weighted by its splitting squared. But the spin–orbit field that splits the branches keeps less to one axis than the spins do, since they follow it more fully along some axes than along others. The field's share, which is the largest α² over the sum of α² along α's three principal axes, is 95%, and counts as the overall share. Rashba's pattern makes up 48% of the spins' squared length, with the same weights.", "Spins at the conduction edge: the band's two branches lie 10 meV apart. The edge lies 0.011 Å⁻¹ from Γ, where time reversal makes them meet, and 2.4 meV lower than the band there. Near Γ they part by 2αk, with a linear coefficient α of 0.56 eV Å roughly along [0 0 1], 0.32 roughly along [1 −3 1], and 0.14 at right angles to both. The spins mix Rashba's pattern with Dresselhaus's. Their component along any one axis makes up at most 71% of their squared length, with each direction of k weighted by its splitting squared. Rashba's pattern makes up 80% of the spins' squared length, with the same weights."]}, "run_times": {"this_property": ["r²SCAN single point, 2 runs (7 atoms): 11 s (48 k-points) and 27 s (180 k-points) on 4 vCPUs (AMD EPYC).", "r²SCAN single point with band energies (7 atoms, 48 k-points, bands at 196 k-points): 13 s on 16 vCPUs (AMD EPYC).", "r²SCAN single point with band energies (7 atoms, 48 k-points, bands at 44 k-points): 14 s on 4 vCPUs (AMD EPYC).", "r²SCAN+SOC single point with band energies (7 atoms, 48 k-points, with a search for the band edges over many further k-points): 33 s on 16 vCPUs (AMD EPYC).", "Together these used 16 vCPU-minutes."]}}